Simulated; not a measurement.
{"formula": "Fr2MoOCl5", "space_group": "I4mm", "property": "band gap", "method": {"name": "HSE06, without phonons or spin–orbit coupling", "program": "dft", "known_error": "In our one test on a magnet of a 4d or 5d metal HSE06's gap was about 2 eV wider than the measured one, and in 44 magnetic insulators of 3d metals it missed by 0.7 eV on average."}, "notes": ["Whether the gap is direct is judged in the zone of the magnetic cell, which is twice as large as the crystal's primitive cell and folds its bands.", "Excitations within a partly filled d shell can absorb light far below this gap.", "Spin–orbit coupling, which is left out, may change this gap.", "An atomic sphere holds only a third to three quarters of a 4d or 5d ion's spin.", "The remaining notes are on the crystal's structure and ground state.", "Nearly all the compounds of Fr from which the hull is built are copies of like elements' compounds, so a missing competing phase is likelier than usual.", "r²SCAN+U+rVV10 can choose the wrong magnetic order, or give one to a crystal that really has none.", "A U can give moments to a compound with one d electron that really has none, as it does the metal SrVO₃, and VO₂, whose ions really pair."], "caution": "The crystal's structure or ground state is in some doubt; see the notes after the results.", "structure": {"cell": {"a": 7.203, "c": 10.42}, "sites": [["Fr", "4b", 0, 0.5, 0], ["Mo", "2a", 0, 0, 0.2306], ["O", "2a", 0, 0, 0.0693], ["Cl", "2a", 0, 0, 0.4767], ["Cl", "8c", 0.2361, 0.2361, 0.2508]], "relaxed_in": "r²SCAN+U+rVV10 (U = 2.7 eV on Mo)", "starting_structure": "a guess, made by putting other elements into another crystal's structure, with its cell estimated from like compounds, by learned potentials and a fit to DFT's volumes"}, "values": {"band_gap_eV": 2.92, "gap_type": "indirect", "least_direct_gap_eV": 2.99, "band_gap_with_spin_orbit_eV": null, "sizes_of_the_largest_moments_within_atomic_spheres_μB": {"Mo": 0.4}}, "ground_state": {"method": "r²SCAN+U+rVV10", "program": "dft", "energy_above_hull_meV_per_atom": 0, "band_gap_eV": 2.55, "band_gap_with_spin_orbit_eV": 2.5, "magnetic_order": "antiferromagnetic"}, "notes_on_the_results": {"notes": ["HSE06 with spin–orbit coupling isn't set up here for magnets. The change that the coupling makes in r²SCAN+U+rVV10 would leave a gap of 2.88 eV, but what it does to this partly filled shell there needn't hold in HSE06.", "The remaining notes are on the crystal's structure and ground state.", "The spins lie 7.2 Å or more apart and hardly couple, so they would be paramagnetic at all but the lowest temperatures.", "The gap in r²SCAN+U+rVV10 may be too narrow, but a U on Mo or W can also open a gap in a crystal that is really a metal."]}, "run_times": {"this_property": ["HSE06 single point with band energies, 2 runs (18 atoms, 8 k-points, bands at 3 k-points, spin-polarised): 47 to 88 s each on 32 vCPUs (Intel Xeon).", "PBEsol+U single point, 2 runs (18 atoms, 4 k-points, spin-polarised): 25 to 38 s each on 4 vCPUs (Intel Xeon).", "PBEsol+U search for the lowest filling of the orbitals (18 atoms, 4 k-points, spin-polarised, light settings): 40 s on 4 vCPUs (Intel Xeon).", "Together these used 79 vCPU-minutes."]}}